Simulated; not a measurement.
{"formula": "Rb3CdB5O10", "space_group": "P2_1/c", "property": "spin–orbit splittings at the band edges", "method": {"name": "r²SCAN with spin–orbit coupling", "program": "dft", "known_error": "In our tests on 11 semiconductors with no atom heavier than tellurium, r²SCAN's split-off energies were typically 5% under the measured ones (in Carrier and Wei, arXiv:cond-mat/0403409), while its gaps are usually too narrow, and its spin splittings have had only one test against measurement (Sakano et al., arXiv:1205.3005)."}, "notes": ["The bands, and so the gap, were made self-consistent with spin–orbit coupling, with no atom moved.", "The crystal has an inversion, which with time reversal keeps every level twofold, so no band's spins are split.", "Coordinates of k are in the reciprocal axes of the conventional cell.", "The remaining notes are on the crystal's structure and ground state.", "The gap in r²SCAN is typically 20 to 30% too narrow, by our tests."], "structure": {"cell": {"a": 7.958, "b": 20.168, "c": 8.374, "beta": 121.59}, "sites": [["Rb", "4e", 0.1649, 0.079, 0.0111], ["Rb", "4e", 0.185, 0.0634, 0.4716], ["Rb", "4e", 0.2183, 0.7456, 0.202], ["Cd", "4e", 0.3335, 0.6068, 0.0076], ["B", "4e", 0.1101, 0.1904, 0.7121], ["B", "4e", 0.3173, 0.5801, 0.3575], ["B", "4e", 0.3204, 0.5772, 0.6535], ["B", "4e", 0.35, 0.2183, 0.3303], ["B", "4e", 0.4725, 0.1627, 0.8854], ["O", "4e", 0.0762, 0.671, 0.8655], ["O", "4e", 0.1534, 0.2413, 0.2331], ["O", "4e", 0.2511, 0.553, 0.471], ["O", "4e", 0.2518, 0.5541, 0.1875], ["O", "4e", 0.2707, 0.5449, 0.7633], ["O", "4e", 0.2626, 0.1457, 0.7753], ["O", "4e", 0.3805, 0.1528, 0.3474], ["O", "4e", 0.4305, 0.6345, 0.7088], ["O", "4e", 0.4424, 0.6337, 0.4257], ["O", "4e", 0.5005, 0.7351, 0.5982]], "relaxed_in": "r²SCAN", "starting_structure": "a calculated one from the Materials Project"}, "values": {"r²SCAN_gap_without_the_coupling_eV": 4.34, "r²SCAN_gap_with_the_coupling_eV": 4.33, "valence_top_at": "near k = (0.19, 0, −0.37)", "conduction_bottom_at": "Γ", "valence_spin_splitting_meV": 0, "valence_spin_splitting_coefficient_α_eV_Å": 0, "conduction_spin_splitting_meV": 0, "conduction_spin_splitting_coefficient_α_eV_Å": 0}, "ground_state": {"method": "r²SCAN", "program": "dft", "energy_above_hull_meV_per_atom": 0, "magnetic_order": "none"}, "notes_on_the_results": {"notes": ["Without the coupling, neither edge is a threefold level that lies clear of the other bands, so no split-off energy is given."]}, "run_times": {"this_property": ["r²SCAN+SOC single point with band energies (76 atoms, 10 k-points, with a search for the band edges over many further k-points): 93 s on 16 vCPUs (Intel Xeon)."]}}